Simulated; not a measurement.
{"formula": "La2Ni2Ag", "space_group": "P4/mbm", "property": "electric field gradients and quadrupole couplings", "method": {"name": "r²SCAN", "program": "our DFT code", "known_error": "In our tests on 74 crystals, 83 quadrupole couplings of various elements lay typically 10% from the measured ones, and within 25% four times in five, though small ones can be far off."}, "notes": ["The gradients are for atoms at rest. Vzz is the tensor's principal value of largest size. A coupling is the size of eQVzz/h, for the isotope's tabulated quadrupole moment Q (Stone, IAEA, INDC(NDS)-0833, 2021).", "The gradient at Ni is less sure than the known error says. In our repeats of gradients over 0.3 × 10²¹ V/m² that passed our other checks, our DFT code's and VASP's sizes differed by over a quarter at 17 of 48 sites of Ni and 12 of 44 of Ir, against 4% of all others."], "caution": "Some of these results are doubtful; see the notes after them.", "values": {"sites": {"La": {"Vzz_1e21_V_per_m2": -2.59, "asymmetry": 0.28, "Vzz_axis": "along c", "isotope": "139La", "quadrupole_coupling_size_MHz": 12.9, "highest_NQR_line_MHz": 2.74}, "Ni": {"Vzz_1e21_V_per_m2": 4.71, "asymmetry": 0.18, "isotope": "61Ni", "quadrupole_coupling_size_MHz": 18.5, "highest_NQR_line_MHz": 9.28}, "Ag": {"Vzz_1e21_V_per_m2": 7.55, "asymmetry": 0.0}}}, "structure": {"cell": {"a": 7.537, "c": 3.818}, "sites": [["La", "4g", 0.1796, 0.6796, 0], ["Ni", "4h", 0.3846, 0.8846, 0.5], ["Ag", "2b", 0, 0, 0.5]], "relaxed_in": "r²SCAN", "starting_structure": "a calculated one from the Open Quantum Materials Database"}, "ground_state": {"method": "r²SCAN", "program": "our DFT code", "energy_above_hull_meV_per_atom": 29, "magnetic_order": "none"}, "notes_on_the_results": {"notes": ["At Ni and Ag, a coarser mesh of k-points may change the gradient by up to a quarter, or by 0.04 × 10²¹ V/m² where it is small.", "The remaining notes are on the crystal's structure and ground state.", "The crystal lies 29 meV per atom above another structure of this formula, one from Alexandria in space group Cmmm."]}, "run_times": {"this_property": ["Our DFT code, r²SCAN single point with electric field gradients, 2 runs (10 atoms): 15 s (882 k-points) and 34 s (1,792 k-points) on 16 vCPUs."]}}